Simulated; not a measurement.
{"formula": "PtOF2", "space_group": "Pca2_1", "property": "band gap under pressure", "method": {"name": "r²SCAN+rVV10, from cells of slightly less and more volume with the shape and atoms relaxed, at 0 K", "program": "dft", "known_error": "In our tests of r²SCAN on nine mostly stiff crystals without moments, the gap's dE/d ln V was on average 1.0 eV from the measured one and its dE/dP 7 meV per GPa, though a soft crystal's error per GPa can be many times that."}, "notes": ["Its molecules, chains or layers are only weakly bound to one another, so the modulus, and any slope per GPa, is rough.", "The slopes leave out spin–orbit coupling, which can change them.", "The remaining notes are on the crystal's structure and ground state.", "With spin–orbit coupling a gap in r²SCAN+rVV10 is usually too narrow, so it needn't be nearer the real one than the gap without."], "caution": "Some of these results are doubtful; see the notes after them.", "values": {"gap_slope_with_pressure_meV_per_GPa": 18.9, "gap_slope_with_log_volume_eV": -1.29, "least_direct_gap_slope_with_log_volume_eV": -1.53, "hydrostatic_bulk_modulus_GPa": 68.4}, "structure": {"cell": {"a": 4.895, "b": 7.478, "c": 4.938}, "sites": [["Pt", "4a", 0.007, 0.1625, 0], ["O", "4a", 0.1461, 0.0721, 0.3508], ["F", "4a", 0.1541, 0.3816, 0.1218], ["F", "4a", 0.1644, 0.7339, 0.1675]], "relaxed_in": "r²SCAN+rVV10", "starting_structure": "a calculated one from the Open Quantum Materials Database"}, "ground_state": {"method": "r²SCAN+rVV10", "program": "dft", "energy_above_hull_meV_per_atom": 40, "band_gap_eV": 1.02, "band_gap_with_spin_orbit_eV": 0.84, "magnetic_order": "none"}, "notes_on_the_results": {"notes": ["With 2% less and more volume (steps of 0.02 in ln V), and the shape and atoms relaxed, the pressure changes by +1.60 and −1.14 GPa, which is a bulk modulus of 68.4 GPa. Each 1% of volume changes a by 0.16%, b by 0.66% and c by 0.18%.", "The r²SCAN+rVV10 gap changes by +27 meV when squeezed and by −25 meV when stretched, so dE/d ln V is −1.29 eV and dE/dP is 18.9 meV per GPa.", "The least direct gap changes by +31 meV when squeezed and by −30 meV when stretched, so its dE/d ln V is −1.53 eV and its dE/dP is 22.4 meV per GPa.", "In this method a strain lowers the structure's energy, so it is mechanically unstable, and these results are for it with its symmetry kept.", "The remaining notes are on the crystal's structure and ground state.", "In our tests on compounds of Rh, Ir, Pd, Pt or Au with oxygen or a halogen, so narrow a gap in r²SCAN+rVV10 was typically 45 to 65% narrower than HSE06's, which may itself be too wide."]}, "run_times": {"this_property": ["r²SCAN+rVV10 relaxation in a fixed cell, 8 runs (16 atoms, 216 k-points): from 13 s (1 step) to 31 s (7 steps) on 16 vCPUs, summing to 3.0 min.", "r²SCAN+rVV10 single point with band energies, 3 runs (16 atoms, 75 k-points, bands at 55 k-points): 6 to 9 s each on 16 vCPUs (AMD EPYC), summing to 24 s.", "Together these used 55 vCPU-minutes."]}}